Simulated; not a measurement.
{"formula": "Cs2AgAuCl6", "space_group": "Fm-3m", "property": "orbital make-up of the electronic states", "method": {"name": "r²SCAN+rVV10, with Löwdin's projections of the states", "program": "our DFT code", "known_error": "In our tests on 61 crystals, our DFT code and VASP agreed within 0.05 eV on a centre and 1 point on a share nine times in ten, but another choice of orbitals often changes a share by 10 to 60% of itself, and typically moves a centre by 0.1 eV, or by 0.3 for an early metal's d and 0.7 for a metal's p."}, "notes": ["Our DFT code projects the states on free atoms' orbitals, made orthogonal by Löwdin's method, and our own script averages over energy, so counts and shares are approximate.", "A shell's centre is the mean energy of the middle 80% of its filled states, over all its element's atoms, and its marks are the means around their 10% and 90% points. Its count includes its share of the bonds, so a formally empty shell has one too.", "Energies are from the Fermi level, and states are counted down to −12 eV, or −17 for Cs 5p and Cl 3p. A shell may have gaps between its marks, so its centre is a mean and needn't be a level. Weight in a distant band can pull a mark far out, and the centre too.", "Densities of states are of both spins, and are converged to about 5%, except beside narrow peaks and in dips. Those at the Fermi level are averaged over about 0.1 eV, so beside a steep edge they take in its tail.", "The empty d shell of Cs isn't projected on, though those of Ca, Sr and Ba are. So the other atoms' figures take in part of that weight, and can read up to about a fifth higher than they would beside one of those three.", "The rest of the states lies in shells that aren't named, such as most elements' outer s, or in no orbital, as between the atoms. Most metals' empty p shells aren't projected on, so their neighbours' counts and shares take in part of that weight.", "These states are calculated without spin–orbit coupling, which would split Au 5d and Cs 5p.", "The remaining notes are on the crystal's structure and ground state.", "A real form can lie above another if it is made at high pressure or temperature. DFT can also misrank two forms, as r²SCAN puts rutile above anatase, and hcp Co above bcc."], "caution": "The crystal's structure or ground state is in some doubt; see the notes after the results.", "values": {"filled_shells": {"Cs 5p": {"electrons_per_atom": 6.0, "centre_eV": -7.1, "lower_mark_eV": -7.2, "upper_mark_eV": -6.5}, "Ag 4d": {"electrons_per_atom": 9.6, "centre_eV": -3.54, "lower_mark_eV": -5.1, "upper_mark_eV": -1.8}, "Au 5d": {"electrons_per_atom": 9.3, "centre_eV": -3.86, "lower_mark_eV": -5.7, "upper_mark_eV": -1.4}, "Cl 3p": {"electrons_per_atom": 5.5, "centre_eV": -2.78, "lower_mark_eV": -5.3, "upper_mark_eV": -1.6}}, "states_at_the_fermi_level_per_eV_per_atom": 0.23, "mean_states_per_eV_per_atom_in_ranges_from_the_fermi_level": {"−1.5 to 0 eV": 0.21, "−0.3 to 0 eV": 0.17, "0 to 0.3 eV": 0.26, "0 to 1.5 eV": 0.13}, "shares_at_the_fermi_level_percent": {"Cl 3p": 58, "Au 5d": 28, "Ag 4d": 10, "the rest": 4}, "states_at_the_fermi_level_per_eV_per_atom_of_its_element": {"Ag 4d": 0.23, "Au 5d": 0.65, "Cl 3p": 0.22}}, "structure": {"cell": {"a": 10.216}, "sites": [["Cs", "8c", 0.25, 0.25, 0.25], ["Ag", "4a", 0, 0, 0], ["Au", "4b", 0.5, 0.5, 0.5], ["Cl", "24e", 0.2526, 0, 0]], "relaxed_in": "r²SCAN+rVV10", "starting_structure": "a calculated one from the Materials Project"}, "ground_state": {"method": "r²SCAN+rVV10", "program": "our DFT code", "energy_above_hull_meV_per_atom": 32, "magnetic_order": "none"}, "notes_on_the_results": {"notes": ["Within 1.5 eV of the Fermi level the density of states, per eV and atom and averaged over about 0.1 eV, is highest (0.47) at the lower end of that range. Within 1.5 eV of the Fermi level it is lowest (0.000) at +1.45 eV.", "The remaining notes are on the crystal's structure and ground state.", "The crystal lies 32 meV per atom above another structure of this formula, a measured one (COD 1010202) in space group I4/mmm.", "In our runs, under 1% of the halogen-rich crystals that began from a measured structure were metals without moments. So the real crystal may distort, split its valences or take moments, and have a gap, though HSE06 seldom opened one in such a metal's own structure."]}, "run_times": {"this_property": ["Our DFT code, r²SCAN+rVV10 single point with density of states (10 atoms, 6×6×6 k-mesh, 11×11×11 k-mesh for the density of states): 14 s on 16 vCPUs (AMD EPYC)."]}}